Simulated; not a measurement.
{"formula": "LaAcCuO4", "space_group": "I4mm", "property": "magnetic ground state among collinear orders", "method": {"name": "r²SCAN+U (U = 3 eV on Cu)", "program": "dft", "known_error": "It can choose the wrong order, or give one to a crystal that really has none, and on three antiferromagnets of divalent Cu in our tests, r²SCAN with a U made the strongest coupling 1.3 to 1.9 times the measured one."}, "notes": ["The moments are spins alone, and a site's is that within a sphere whose radius is about 0.4 of its atom's shortest bond.", "The values with spin–orbit coupling rest on a further run, with no atom moved and the spins started along c. All the others leave it out.", "In our tests on ten oxides and oxychlorides of divalent Cu, the gap in r²SCAN with a U missed measured ones by 0.4 eV on average, and was from 1.0 too narrow to 0.4 too wide."], "caution": "Some of these results are doubtful; see the notes after them.", "structure": {"cell": {"a": 3.822, "c": 13.483}, "sites": [["La", "2a", 0, 0, 0], ["Cu", "2a", 0, 0, 0.3694], ["Ac", "2a", 0, 0, 0.7235], ["O", "2a", 0, 0, 0.1754], ["O", "2a", 0, 0, 0.5425], ["O", "4b", 0, 0.5, 0.366]], "relaxed_in": "r²SCAN+U (U = 3 eV on Cu)", "starting_structure": "a calculated one from the Alexandria database"}, "values": {"magnetic_order": "antiferromagnetic", "kind_of_order_is_decided_in_this_method": true, "net_moment_μB_per_formula_unit": 0.0, "site_moments_μB": {"Cu": [0.6, -0.6]}, "with_spin_orbit": {"sizes_of_spin_moments_μB": {"Cu": 0.6}}, "without_it_on_the_same_k_points": {"sizes_of_spin_moments_μB": {"Cu": 0.6}}, "list_of_orders": [{"order": "the ground state's order (spins opposed in all of the Cu–Cu pairs at 3.82 Å and half at 7.26 Å)", "energy_meV_per_magnetic_atom": -179}, {"order": "spins opposed in half of the Cu–Cu pairs at 3.82 Å and half at 7.26 Å", "energy_meV_per_magnetic_atom": -84}, {"order": "spins opposed in none of the Cu–Cu pairs at 3.82 Å and all at 7.26 Å", "energy_meV_per_magnetic_atom": 0.0}, {"order": "parallel spins (0.4 μB on Cu)", "energy_meV_per_magnetic_atom": 0}]}, "ground_state": {"method": "r²SCAN+U", "program": "dft", "energy_above_hull_meV_per_atom": 17}, "notes_on_the_results": {"notes": ["By their coarse meshes of k-points, the list's energies can be several meV off.", "Spins are opposed in all of the Cu–Cu pairs at 3.82 Å and in none at 5.40 Å. The spins form alternating (110) layers, 2.7 Å apart. The pairs that O bridges at over 140° are Cu–O–Cu at 3.82 Å (177°), all opposed.", "This is the lowest state found from five collinear starts. The list's distances and energies, per Cu, are from rougher runs with fewer k-points, on the structure relaxed from parallel spins. With the full k-points, and relaxed only where that promised a gain, this state lies 182 meV per Cu below parallel spins. Relaxing this order promised next to no gain, so its structure is the one to which the parallel start relaxed. The list leaves out the state without moments, which lies at +73. In the list, the states at 0.0 and 0 are metals.", "The electrons with a U may settle in several states, and this is the lowest that a search found in this cell."]}}